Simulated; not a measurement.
{"material": "P6₃mc AlN(11-20) on P4₂/mnm MoO₂(100)", "what": "A dielectric film's permittivity, and the inverse capacitance of its ideal interface, calculated in r²SCAN+rVV10", "check_against_measurements": "The interface capacitance from this method failed its check against measurements, so it is only an ideal, abrupt interface's and shouldn't be taken for a real device's. On six measured capacitors it did worse than guessing, being about 60 m²/F too low for two of amorphous Al₂O₃, for which sapphire stood in, and from 7 too low to 9 too high for the others. The permittivities were far better than guessing, but also missed the bars that were set beforehand: the static one through a few crystals with soft modes, and the electronic one narrowly.", "cell": {"method": "Both lattices are from r²SCAN+rVV10 in VASP, and the electrode is strained to fit the film. This is the pair's smallest fit, whose faces needn't be those that would grow. The learned potential PET-MAD, with D3's dispersion, relaxed 32 placings and chose the endings and how the two lie. r²SCAN+rVV10 in our DFT code then relaxed the stack to 0.01 eV/Å, within any symmetry that it nearly had, and with the electrode's last 3 Å held where that potential left it. The DFT runs have no spin. It wasn't searched for unstable modes, and nothing tests whether the two would react.", "film": {"bulk_lattice_lengths_A": [3.102, 3.102, 4.972], "atoms": 56, "thickness_between_outer_atoms_A": 20.3, "plane_at_the_interface_before_relaxing": "2 Al and 2 N"}, "electrode": {"bulk_lattice_lengths_A": [4.912, 4.912, 2.706], "atoms": 30, "thickness_between_outer_atoms_A": 12.2, "plane_at_the_interface_before_relaxing": "2 O", "strain_in_the_plane": "+1.2% and −0.7%"}, "shortest_distance_across": "1.75 Å, from the electrode's O to the film's Al"}, "definitions": "The permittivity is along the film's normal. For a film of thickness t, 1/C per area is t/(ε ε₀) plus this one interface's inverse capacitance, and a capacitor's other interface adds its own. t counts from where the film would begin if all its atoms had the density of its middle, and each Å by which that plane is moved into the film adds 11.29/ε m²/F. A negative value only means that the film acts thinner than t. The added oxide thickness is the same quantity in Å of SiO₂. The electrode's imperfect screening is included. A small part of that, the Fermi level's rise within its bands, was worked out from its levels outside the program. Here t counts from 0.23 Å above the electrode's highest atom. Our DFT code's own output counts t from the input's dielectric_boundary, midway between the two sides, and lacks that small part, so it prints another value.", "with_relaxed_ions": {"method": "r²SCAN+rVV10, on 5×5 k-points with 0.15 eV of Gaussian smearing. A charged sheet over the film draws in 3×10¹² electrons per cm², and the values come from a straight line through the potential's change in the film. The ions relax in its field, at 0 K, with the film free along its normal and in shear but clamped in its plane. Constant forces cancel those that the first relaxation left.", "program": "Our DFT code (PAW, 500 eV)", "known_error": "The permittivity was a median of 4% from measurements at room temperature, on 39 crystals, but four of the five measured above 30 came out 18 to 110% too high. The inverse capacitance failed its check, and in trials on about 40 stacks a thicker film, a tighter relaxation or an electrode's finer k-mesh moved it by up to 0.8 m²/F, but for one that then fell into another structure.", "errors_from_the_lines_bend_and_any_leak_alone": {"permittivity": 0.04, "inverse_capacitance_m2_per_F": 0.07}, "static_permittivity": 7.86, "inverse_interface_capacitance_m2_per_F": -1.7, "added_oxide_thickness_A": -0.6}, "with_frozen_ions": {"method": "r²SCAN+rVV10, on 5×5 k-points with 0.15 eV of Gaussian smearing. A charged sheet over the film draws in 3×10¹² electrons per cm², and the values come from a straight line through the potential's change in the film. The ions are frozen.", "program": "Our DFT code (PAW, 500 eV)", "known_error": "The permittivity was 5% too high on average, against 36 measured crystals. This inverse capacitance wasn't compared with measurements. A k-mesh twice as fine moved it by up to 0.3 m²/F on ten electrodes. VASP repeated it within 0.5 on five of the six stacks that had a value in both codes.", "errors_from_the_lines_bend_and_any_leak_alone": {"permittivity": 0.01, "inverse_capacitance_m2_per_F": 0.1}, "electronic_permittivity": 4.2, "inverse_interface_capacitance_m2_per_F": 1.2, "added_oxide_thickness_A": 0.4}, "bulk_crystal": {"method": "The dielectric response of the film's bulk crystal in r²SCAN+rVV10, along the film's normal, at 0 K and in a fixed cell", "program": "our DFT code", "known_error": "Against measurements, the electronic value was 5% too high on average (41 crystals). The static one was a median of 5% off (43), but up to 60% too high where a mode is soft, and over three times too high in rutile.", "pressure_at_this_lattice_GPa": 0.3, "static_permittivity": 7.74, "electronic_permittivity": 4.19}, "structure": {"about": "As relaxed above. The first 56 atoms are the film's.", "cell_in_the_plane_A": [[4.972, 0.0], [0.0, 5.372]], "symbols": "Al Al N N Al Al N N Al Al N N Al Al N N Al Al N N Al Al N N Al Al N N Al Al N N Al Al N N Al Al N N Al Al N N Al Al N N Al Al N N Al Al N N O Mo O O Mo O O Mo O O Mo O O Mo O O Mo O O Mo O O Mo O O Mo O O Mo O", "positions_A": "5.03 0.62 39.16; 2.54 4.52 39.16; 3.26 0.78 39.33; 0.77 4.36 39.33; 0.16 3.45 37.84; 2.64 1.69 37.84; 3.23 3.47 37.79; 0.75 1.67 37.79; 5.12 0.77 36.22; 2.63 4.36 36.22; 3.22 0.79 36.24; 0.73 4.35 36.24; 5.12 3.46 34.69; 2.64 1.67 34.69; 3.22 3.47 34.68; 0.74 1.67 34.68; 5.12 0.78 33.13; 2.63 4.36 33.13; 3.22 0.78 33.13; 0.74 4.36 33.13; 5.12 3.46 31.58; 2.63 1.67 31.58; 3.22 3.46 31.58; 0.74 1.67 31.58; 5.12 0.78 30.02; 2.63 4.36 30.02; 3.22 0.78 30.03; 0.74 4.36 30.02; 5.12 3.46 28.47; 2.63 1.67 28.48; 3.22 3.46 28.47; 0.74 1.67 28.47; 5.12 0.78 26.92; 2.63 4.36 26.92; 3.22 0.78 26.93; 0.74 4.36 26.92; 5.12 3.46 25.36; 2.63 1.67 25.38; 3.22 3.46 25.36; 0.74 1.67 25.36; 5.12 0.78 23.80; 2.63 4.36 23.80; 3.22 0.77 23.85; 0.74 4.36 23.81; 5.12 3.47 22.26; 2.63 1.67 22.32; 3.22 3.46 22.23; 0.74 1.67 22.24; 0.17 0.79 20.64; 2.62 4.35 20.65; 3.26 0.74 20.83; 0.72 4.37 20.70; 5.03 3.45 19.20; 2.64 1.67 19.40; 3.18 3.39 19.05; 0.83 1.77 19.11; 2.20 1.64 6.00; 2.05 0.30 7.35; 0.89 1.64 8.23; 3.46 0.29 8.56; 4.52 1.51 9.72; 0.67 0.32 10.82; 3.13 1.65 11.01; 2.06 0.47 12.21; 0.93 1.72 13.26; 3.52 0.40 13.56; 4.49 1.87 14.62; 0.54 0.40 15.56; 3.01 1.80 15.96; 1.97 0.21 16.89; 3.19 0.57 18.16; 2.20 4.32 6.00; 2.05 2.98 7.35; 0.89 4.33 8.23; 3.46 2.98 8.56; 4.49 4.46 9.78; 0.57 2.98 10.69; 3.05 4.40 11.10; 2.02 2.90 12.09; 1.03 4.35 13.15; 3.43 3.05 13.42; 4.56 4.27 14.51; 0.66 3.07 15.69; 3.15 4.38 15.89; 2.12 3.21 17.11; 0.78 4.41 17.90"}, "notes_on_the_results": {"warnings": ["At the interface, 1 O of the electrode's atoms lost at least half of their bonds within it."]}, "run_times": ["structure search with the learned potential PET-MAD and D3 (86 atoms): 181 s on 16 vCPUs (Intel Xeon).", "r²SCAN+rVV10 relaxation of the stack in our DFT code (86 atoms): 299 s on 16 vCPUs (AMD EPYC).", "r²SCAN+rVV10 gating of the stack with frozen ions in our DFT code (86 atoms): 245 s on 16 vCPUs (AMD EPYC).", "r²SCAN+rVV10 gating of the stack with relaxed ions in our DFT code (86 atoms): 1,436 s on 16 vCPUs (AMD EPYC).", "r²SCAN+rVV10 dielectric response of the bulk crystal in our DFT code (4 atoms): 18 s on 16 vCPUs (AMD EPYC)."]}